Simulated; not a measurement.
{"formula": "In3Ga8Sn", "space_group": "R3m", "property": "relaxed structure and formation energy", "method": {"name": "r²SCAN", "program": "dft", "known_error": "On alloys and other crystals with few anions or none in our tests, it missed measured formation enthalpies by 0.05 eV per atom and volumes by 1.5% on average. Its competing phases and elements may have used any of our builds. Put on one zero, their energies agreed within 0.13 meV per atom in nine of ten, but about one magnetic run in fifty ended in another state."}, "notes": ["DFT took every step of the relaxation. No distortion of lower symmetry was looked for, except any that an order of spins or orbitals brings, so the crystal may be unstable against one.", "The values with spin–orbit coupling rest on a further run, with no atom moved. All the others leave it out.", "The hull is built from a list of measured and predicted phases of these elements, in the same method. Most of those were relaxed by a learned potential and then loosely by DFT, which in a few left the potential's cell as it was.", "The states at the Fermi level are averaged over about 0.1 eV.", "A label such as In1 counts that element's sites, in the structure's order.", "The formation energy is relative to tetragonal In, α-Ga and grey Sn.", "Our list of phases has no other structure of this formula, so none was compared.", "r²SCAN puts grey tin, the reference for Sn, about 0.1 eV per atom too far below white tin, the metal (against the real difference in Mehl et al., arXiv:2010.07168). So a metal's formation energy can be about 0.1 eV too high for each Sn atom, as our fit to measured intermetallics also finds, with a wide scatter. That changes its energy above the hull only where elemental Sn is a competing phase."], "structure": {"cell": {"a": 5.455, "c": 29.676}, "sites": [["In", "3a", 0, 0, 0], ["In", "3a", 0, 0, 0.1237], ["In", "3a", 0, 0, 0.497], ["Ga", "3a", 0, 0, 0.3133], ["Ga", "3a", 0, 0, 0.8136], ["Ga", "9b", 0.1674, 0.8326, 0.3956], ["Ga", "9b", 0.1671, 0.8329, 0.8955], ["Sn", "3a", 0, 0, 0.6186]], "relaxed_in": "r²SCAN", "before_relaxation": {"source": "a calculated one from the Alexandria database", "space_group": "R3m", "cell": {"a": 5.704, "c": 28.181}, "sites": [["In", "3a", 0, 0, 0], ["In", "3a", 0, 0, 0.1266], ["In", "3a", 0, 0, 0.5012], ["Ga", "3a", 0, 0, 0.3132], ["Ga", "3a", 0, 0, 0.8135], ["Ga", "9b", 0.1668, 0.8332, 0.3963], ["Ga", "9b", 0.1666, 0.8334, 0.8971], ["Sn", "3a", 0, 0, 0.6266]]}}, "values": {"formation_energy_eV_per_atom": 0.156, "energy_above_hull_meV_per_atom": 156, "cohesive_energy_eV_per_atom": 2.61, "band_gap_eV": 0.0, "states_at_fermi_level_per_eV_per_atom": 0.45, "unenhanced_sommerfeld_coefficient_mJ_per_K2_per_mol_of_atoms": 1.07, "density_g_per_cm3": 6.65, "volume_Å3_per_atom": 21.24, "magnetic_order": "none", "formation_energy_with_spin_orbit_eV_per_atom": 0.158, "band_gap_with_spin_orbit_eV": 0.0, "states_at_fermi_level_with_spin_orbit_per_eV_per_atom": 0.46, "dimensions_of_bonding": 3, "is_polar": true, "nearest_neighbours_Å": {"Ga–Ga": 2.72, "In–Ga": 3.19, "Ga–Sn": 3.2}, "neighbours": {"In1": "12 Ga (3 at 3.21, 6 at 3.29 and 3 at 3.48 Å), 3 Sn at 3.46 Å and 1 In at 3.67 Å", "In2": "12 Ga (3 at 3.22, 6 at 3.28 and 3 at 3.49 Å) and 4 In (3 at 3.37 and 1 at 3.67 Å)", "In3": "12 Ga (3 at 3.19, 6 at 3.34 and 3 at 3.40 Å), 3 In at 3.37 Å and 1 Sn at 3.61 Å", "Ga1": "6 Ga (3 at 2.91 and 3 at 2.96 Å), 3 In at 3.21 Å and 3 Sn at 3.26 Å [icosahedron]", "Ga2": "6 Ga (3 at 2.90 and 3 at 2.96 Å) and 6 In (3 at 3.19 and 3 at 3.22 Å) [icosahedron]", "Ga3": "6 Ga at 2.72 to 2.96 Å and 5 In (2 at 3.28, 2 at 3.29 and 1 at 3.40 Å)", "Ga4": "6 Ga at 2.72 to 2.96 Å, 2 Sn at 3.20 Å and 4 In (2 at 3.34, 1 at 3.48 and 1 at 3.49 Å) [icosahedron]", "Sn": "9 Ga (6 at 3.20 and 3 at 3.26 Å) and 4 In (3 at 3.46 and 1 at 3.61 Å)"}, "lowest_mixture_of_other_formulas": [{"formula": "Ga", "share_of_atoms": 0.667}, {"formula": "In", "share_of_atoms": 0.25}, {"formula": "Sn", "share_of_atoms": 0.083}], "energy_above_that_mixture_meV_per_atom": 156, "lower_form_from_a_second_start": {"space_group": "R3m", "cell": {"a": 6.02, "c": 24.989}, "sites": [["In", "3a", 0, 0, 0], ["In", "3a", 0, 0, 0.1273], ["In", "3a", 0, 0, 0.5562], ["Ga", "3a", 0, 0, 0.3299], ["Ga", "3a", 0, 0, 0.8292], ["Ga", "9b", 0.1465, 0.8535, 0.4262], ["Ga", "9b", 0.179, 0.821, 0.9049], ["Sn", "3a", 0, 0, 0.6784]]}}, "notes_on_the_results": {"notes": ["Started from a learned potential's guess instead, DFT relaxes the crystal into another form, with space group R3m and 21.78 Å³ per atom, which is 10 meV per atom lower, and which the energy above the hull doesn't count.", "Neighbours in that form: In1 has 6 Ga (3 at 3.02 and 3 at 3.48 Å), 1 In at 3.18 Å and 3 Sn at 3.49 Å. In2 has 9 Ga (6 at 3.14 and 3 at 3.20 Å) and 1 In at 3.18 Å. In3 has 6 Ga at 3.04 Å and 1 Sn at 3.05 Å. Ga1 has 6 Ga (3 at 2.80 and 3 at 2.85 Å), 3 In at 3.48 Å and 3 Sn at 3.50 Å. Ga2 has 6 Ga (3 at 2.61 and 3 at 2.66 Å) [octahedron, angles 75 to 102°]. Ga3 has 4 Ga (1 at 2.61, 2 at 2.65 and 1 at 2.85 Å), 1 Sn at 2.81 Å and 2 In at 3.14 Å. Ga4 has 6 Ga (4 at 2.66 to 2.80 and 2 at 3.23 Å) and 4 In (1 at 3.02, 2 at 3.04 and 1 at 3.20 Å). Sn has 6 Ga (3 at 2.81 and 3 at 3.50 Å) and 4 In (1 at 3.05 and 3 at 3.49 Å).", "The other values and the later notes are of the crystal, and not of that form.", "No moments survive from a start with parallel spins."]}, "run_times": {"relaxation_and_ground_state": ["The learned potential PET-MAD, first guess at the structure, which DFT may not use (12 atoms): 16 s on 4 vCPUs (AMD EPYC).", "r²SCAN single point, 7 runs (12 atoms): from 16 s (196 k-points, light settings) to 53 s (196 k-points, spin-polarised, light settings) on 4 vCPUs (Intel Xeon), summing to 3.8 min.", "r²SCAN relaxation, 4 runs (12 atoms): from 18 s (196 k-points, 8 steps) to 41 s (320 k-points, 7 steps) on 16 vCPUs, summing to 1.7 min.", "r²SCAN relaxation, 2 runs (12 atoms, 64 k-points): 19 s (3 steps) and 53 s (11 steps) on 4 vCPUs (Intel Xeon).", "r²SCAN single point with band energies (12 atoms, 196 k-points, bands at 98 k-points): 17 s on 16 vCPUs (Intel Xeon).", "r²SCAN single point with density of states (12 atoms, 81 k-points, 648-point k-mesh for the density of states): 8 s on 16 vCPUs (AMD EPYC).", "r²SCAN+SOC single point with density of states (12 atoms, 81 k-points, 648-point k-mesh for the density of states): 46 s on 16 vCPUs (Intel Xeon).", "Together these used 68 vCPU-minutes."]}}